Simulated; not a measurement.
{"formula": "KLaSe4", "space_group": "P4/nbm", "property": "Bader charges", "method": {"name": "r²SCAN+rVV10, with Bader's analysis of the density", "program": "our DFT code", "known_error": "In our tests on over 100 crystals, our DFT code's and VASP's mean charges of an element differed by 0.01 e in the median, and by about 0.3 e at most, in perchlorates, where our DFT code's match a calculation with all the electrons."}, "notes": ["A Bader charge is not an oxidation state: in a salt it's usually smaller, and in an alloy it also counts how the atoms share the space.", "Our own script averages the atoms' charges, and gives any maximum of the density on a bond between two like atoms of a non-metal or metalloid to those atoms.", "The remaining notes are on the crystal's structure and ground state.", "The gap in r²SCAN+rVV10 is typically 20 to 30% too narrow, by our tests."], "values": {"mean_charges_e": {"K": 0.81, "La": 1.81, "Se": -0.66}, "mean_basin_volumes_Å3": {"K": 21.5, "La": 21.4, "Se": 31.9}}, "structure": {"origin_choice": 2, "cell": {"a": 6.412, "c": 8.3}, "sites": [["K", "2a", 0.25, 0.25, 0], ["La", "2b", 0.25, 0.25, 0.5], ["Se", "8m", 0.118, 0.882, 0.2787]], "relaxed_in": "r²SCAN+rVV10", "starting_structure": "a calculated one, made by putting other elements into a structure from the Materials Project or the Crystallography Open Database and relaxing it with the learned potential PET-OMat"}, "ground_state": {"method": "r²SCAN+rVV10", "program": "our DFT code", "energy_above_hull_meV_per_atom": 5, "magnetic_order": "none"}, "run_times": {"this_property": ["Our DFT code, r²SCAN+rVV10 single point with Bader charges (12 atoms, 108 k-points): 29 s on 4 vCPUs (Intel Xeon)."]}}